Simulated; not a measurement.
{"formula": "Zr9S2", "space_group": "I4_1/amd", "property": "surface energy and work function", "of": {"face": "(1 1 0)", "termination": "2 Zr, with 2 Zr at 0.33 Å and 2 Zr at 0.51 Å beneath it as cut"}, "method": {"name": "r²SCAN on a slab", "program": "dft", "known_error": "In our r²SCAN tests, work functions were 0.2 eV too low on average and up to 0.7 (37 faces of 16 crystals), and five elements' mean surface energies within 21% of measurement; compounds' are untested."}, "notes": ["The surface stress is rough: in our test on one face of a metal, it went from 0.8 to 1.9 N/m with the mesh and the thickness.", "The cut breaks 42.0 Zr–Zr (3.02 to 3.77 Å) and 9.0 Zr–S (2.66 to 2.77 Å) bonds per nm², for the two new faces together.", "The slab is bare and stoichiometric. A learned potential (PET-OMat) chose its cut and starting positions, from which r²SCAN relaxed it. A reconstruction may have been missed, and no other thickness was tried."], "values": {"surface_energy_J_per_m2": 1.83, "work_function_eV": 3.25, "tensile_surface_stress_averaged_over_directions_N_per_m": 1.2, "outer_atoms_move_out_from_slab_middle_A": {"Zr": -0.15}}, "structure": {"origin_choice": 2, "cell": {"a": 9.814, "c": 19.215}, "sites": [["Zr", "8e", 0, 0.25, 0.0089], ["Zr", "16f", 0.1785, 0, 0], ["Zr", "16h", 0, 0.03, 0.8572], ["Zr", "16h", 0, 0.0782, 0.5702], ["Zr", "16h", 0, 0.1039, 0.3009], ["S", "16g", 0.2721, 0.5221, 0.875]], "relaxed_in": "r²SCAN", "starting_structure": "a measured one from the Crystallography Open Database", "slab": {"atoms": 88, "thickness_A": 13.9, "surface_cell": {"a": 11.85, "b": 11.85, "gamma": 108.3}}}, "ground_state": {"method": "r²SCAN", "program": "dft", "energy_above_hull_meV_per_atom": 0, "magnetic_order": "none"}, "notes_on_the_results": {"notes": ["Another cut of this face gives 1.69 J/m²."]}, "run_times": {"this_property": ["The learned potential PET-OMat, first guess at the structure, which DFT may not use (44 atoms): 11 s on 4 vCPUs (AMD EPYC).", "The learned potential PET-OMat, screening and relaxations of candidate slabs, 4 runs: from 61 s (at most 112 atoms, 1 face) to 5.8 min (at most 183 atoms, 7 faces) on 16 vCPUs (AMD EPYC), summing to 12 min.", "r²SCAN relaxation in a fixed cell, 6 runs (88 atoms, 16 k-points, cell with vacuum): from 4.9 min (6 steps) to 6.9 min (7 steps) on 16 vCPUs (AMD EPYC), summing to 34 min.", "r²SCAN single point, 10 runs: from 77 s (44 atoms, 250 k-points) to 6.6 min (88 atoms, 30 k-points, cell with vacuum) on 16 vCPUs (AMD EPYC), summing to 34 min.", "Together these used 21 vCPU-hours.", "These runs were for 6 cuts of its faces together."]}}